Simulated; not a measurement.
{"formula": "HgS", "space_group": "Pm-3n", "property": "orbital make-up of the electronic states", "method": {"name": "r²SCAN+rVV10, with Löwdin's projections of the states", "program": "our DFT code", "known_error": "In our tests on 61 crystals, our DFT code and VASP agreed within 0.05 eV on a centre and 1 point on a share nine times in ten, but another choice of orbitals often changes a share by 10 to 60% of itself, and typically moves a centre by 0.1 eV, or by 0.3 for an early metal's d and 0.7 for a metal's p."}, "notes": ["Our DFT code projects the states on free atoms' orbitals, made orthogonal by Löwdin's method, and our own script averages over energy, so counts and shares are approximate.", "A shell's centre is the mean energy of the middle 80% of its filled states, over all its element's atoms, and its marks are the means around their 10% and 90% points. Its count includes its share of the bonds, so a formally empty shell has one too.", "Energies are from the valence-band top, and states are counted down to −17 eV. A shell may have gaps between its marks, so its centre is a mean and needn't be a level. Weight in a distant band can pull a mark far out, and the centre too.", "The shares of the highest filled and the lowest empty state are means over any states that are degenerate with them. Those within 0.3 eV can differ, since a flatter band nearby can outweigh that state.", "These states are calculated without spin–orbit coupling, which would split Hg 5d."], "caution": "Some of these results are doubtful; see the notes after them.", "values": {"filled_shells": {"Hg 5d": {"electrons_per_atom": 9.9, "centre_eV": -6.38, "lower_mark_eV": -7.1, "upper_mark_eV": -4.8}, "S 3p": {"electrons_per_atom": 5.0, "centre_eV": -2.57, "lower_mark_eV": -6.6, "upper_mark_eV": -0.7}}, "shares_within_0.3_eV_of_the_valence_band_top_percent": {"S 3p": 83, "Hg 5d": 14, "the rest": 3}, "shares_within_0.3_eV_of_the_conduction_band_bottom_percent": {"S 3p": 13, "Hg 5d": 2, "the rest": 86}, "shares_of_the_highest_filled_state_percent": {"S 3p": 83, "Hg 5d": 14, "the rest": 2}, "shares_of_the_lowest_empty_state_percent": {"the rest": 100}}, "structure": {"cell": {"a": 7.26}, "sites": [["Hg", "6c", 0.25, 0, 0.5], ["S", "6d", 0.25, 0.5, 0]], "relaxed_in": "r²SCAN+rVV10", "starting_structure": "a calculated one from the Alexandria database"}, "ground_state": {"method": "r²SCAN+rVV10", "program": "our DFT code", "energy_above_hull_meV_per_atom": 168, "magnetic_order": "none"}, "notes_on_the_results": {"notes": ["At the conduction-band bottom the band is so light that few k-points lie near it, so the shares within 0.3 eV of it may be off by 10 points.", "The rest of the states lies in shells that aren't named, such as most elements' outer s, or in no orbital, as between the atoms. At the conduction-band bottom it is so large that the named shells are a poor description. Most metals' empty p shells aren't projected on, so their neighbours' counts and shares take in part of that weight.", "The remaining notes are on the crystal's structure and ground state.", "The crystal lies 168 meV per atom above another structure of this formula, a measured one (COD 9012082) in space group P3_221.", "In r²SCAN+rVV10, a gap as narrow as this crystal's is often half the real one, or less."]}, "run_times": {"this_property": ["Our DFT code, r²SCAN+rVV10 single point with density of states (12 atoms, 5×5×5 k-mesh, 8×8×8 k-mesh for the density of states): 11 s on 16 vCPUs (AMD EPYC)."]}}